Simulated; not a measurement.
{"formula": "NaBr", "space_group": "Fm-3m", "property": "the elastic constants, and the bulk, shear and Young's moduli", "method": {"name": "small strains, starting from the crystal as relaxed in AM05", "program": "VASP 6.6.1", "run_in": "AM05", "as_run": ["VASP strained the relaxed crystal, in AM05."], "in_general": "The cell is strained slightly along each independent direction, its atoms are relaxed, and the elastic constants are read from the stresses, in the ground state's own method and magnetic order. The moduli are Hill's means for a dense polycrystal at 0 K. They say how a perfect crystal gives at first, and nothing of when it yields or breaks. Our DFT code, VASP or ABINIT gives the forces and stresses, and our own scripts fit the constants to them. Outside our DFT code they also relax the atoms, and they correct VASP's stress for its cutoff."}, "notes": ["VASP strained the relaxed crystal, in AM05."], "structure": {"cell": {"a": 6.016}, "sites": [["Na", "4a", 0, 0, 0], ["Br", "4b", 0.5, 0.5, 0.5]], "relaxed_in": "AM05", "starting_structure": "a measured one from the Crystallography Open Database"}, "values": {"bulk_modulus_in_GPa": 18, "shear_modulus_in_GPa": 11, "Young's_modulus_in_GPa": 28}, "notes_on_the_results": {"notes": ["Elastic constants in GPa (atoms relaxed under strains of about 1%): C₁₁ = 37.2, C₁₂ = 9.0, C₄₄ = 9.3.", "A polycrystal, by Hill's mean: bulk modulus 18.4 GPa, shear modulus 11.0 GPa, Young's modulus 27.6 GPa, Poisson's ratio 0.25."]}, "run_times": {"this_calculation": ["The learned potential PET-OMat, finite-difference Hessian to precondition DFT's relaxation, 2 runs (2 atoms): 1 s each on 4 vCPUs (AMD EPYC).", "VASP, AM05 relaxation in a fixed cell for the elastic constants, 2 runs (2 atoms, 7×7×7 k-mesh, 1 step): 10 s each on 16 vCPUs (Intel Xeon).", "Together these used 5.5 vCPU-minutes."]}}